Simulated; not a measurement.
{"formula": "Ca3RuIn3Sn2", "space_group": "P-62m", "property": "magnetic moments under pressure", "method": {"name": "r²SCAN, from cells of slightly less and more volume with the shape and atoms relaxed, at 0 K", "program": "dft", "known_error": "In our tests of r²SCAN on three strongly magnetic metals, the net moment's fall with pressure was within 12% of the measured one in two of them, but three times too small in YFe₂, and in 29 crystals whose d ln m/d ln V was 1 or more, another meta-GGA found no magnetic order in half, and typically differed by a factor of two in the rest."}, "notes": ["The values leave out spin–orbit coupling.", "The remaining notes are on the crystal's structure and ground state.", "The magnetic orders were compared without spin–orbit coupling, which is strong on Ru, and can change which is lowest."], "caution": "Some of these results are doubtful; see the notes after them.", "values": {"log_moment_slope_with_log_volume": null, "hydrostatic_bulk_modulus_GPa": null}, "structure": {"cell": {"a": 7.8, "c": 4.302}, "sites": [["Ca", "3f", 0.3948, 0, 0], ["Ru", "1a", 0, 0, 0], ["In", "3g", 0.7658, 0, 0.5], ["Sn", "2d", "1/3", "2/3", 0.5]], "relaxed_in": "r²SCAN", "starting_structure": "a calculated one from the Alexandria database"}, "ground_state": {"method": "r²SCAN", "program": "dft", "energy_above_hull_meV_per_atom": 98, "magnetic_order": "antiferromagnetic", "kind_of_order_is_decided_in_this_method": false}, "notes_on_the_results": {"notes": ["Under pressure the cell has a strain that costs next to nothing, so no slope is given.", "Its elastic constants didn't settle whether the structure is mechanically stable, and these results are for it with its symmetry kept.", "The remaining notes are on the crystal's structure and ground state.", "The magnetic order is undecided, since the lowest states are too close to rank with confidence. DFT often gives a metal weak moments that the real one lacks, so this one's may not be real."]}, "run_times": {"this_property": ["r²SCAN relaxation in a fixed cell, 4 runs (18 atoms, 210 k-points, spin-polarised): from 2.4 min (4 steps) to 3.5 min (3 steps) on 16 vCPUs (Intel Xeon), summing to 11 min."]}}